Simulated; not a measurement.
{"property": "core-level binding energies and their shifts (XPS)", "surface": "bare RuAl(110)", "species": "NO (nitric oxide), adsorbed whole. Its N is bonded to 1 Ru of the surface.", "structure_from": "r²SCAN+rVV10 in our DFT code relaxed it, after a search with a learned potential. It's the lowest structure found in which the adsorbate stays whole, but the search also met a lower product of a reaction. In that functional it lies at -2.84 eV from the clean slab and the free adsorbate.", "series": ["Core levels after adsorption of light diatomic gases on bare RuAl(110), changing the molecule", "Core levels after adsorption of NO on bare silicides and aluminides, changing the compound"], "slab": "The slab was cut from the bulk crystal, with 4 atomic layers. The lowest 2 are held at the bulk's places. Here its cell has 32 Ru, 32 Al, N and O in all, on 1.00 nm², which makes 1.00 of the added species per nm².", "definition": "A binding energy is the energy that takes one electron out of that atom's core shell, with the other electrons relaxed and the nuclei held, as in the main line of an X-ray photoelectron spectrum (XPS). It counts from the Fermi level. For a shift from a gas, the clean face's work function is added. A shift is this line less the other, so that a positive one is a higher binding energy. Its initial-state part is the change in the depth of the shell's Kohn–Sham level without a hole, and its final-state part is the rest, which is negative where the hole is better screened. Satellites, multiplets and vibrations are left out.", "method": "Plane-wave PAW DFT in VASP 6.6.1, in r²SCAN, RPBE and PBEsol, all on that one structure, with a cutoff of 450 eV, real-space projectors, Gaussian smearing of 0.15 eV, a Γ-centred 3×3 mesh, and the Coulomb kernel cut off across the vacuum. The PAW files are Ru, Al_GW, N_GW and O. Each energy is the difference of two self-consistent total energies, with and without the hole (ΔSCF). The hole is spherical and has no spin, and the rest of the core is frozen. The runs have no spin. The electron goes to the Fermi level. Our own classical correction, for a charge and its mirror image with the calculated dipole, takes out the repulsion of the hole's periodic images. Charges are Bader's, from critic2, and count the hole's own. They're only a rough guide to a shift, since a hole makes its atom's basin swell, and the border between two atoms of one element moves easily. So a species' gain of Bader electrons overstates what the hole draws from the slab, most of all where its atom is bonded to the surface. A bond here is a distance within about 0.4 Å of the sum of two covalent radii.", "scale": "The calculation gives only differences, so each functional is made to match one measured line of each element, which no shift depends on: N 1s at 405.52 eV in NH3 gas (as given by Jana and Herbert, 2023); O 1s at 539.9 eV in H2O gas (as given by Ozaki et al., 2016); Ru 3d5/2 at 280 eV from the Fermi level in ruthenium (as given by the X-Ray Data Booklet); Al 2p3/2 at 72.7 eV from the Fermi level in aluminium (as given by Preobrajenski et al., 2021).", "known_errors": "Our lab check was on faces of metals, clean and with atoms or small molecules. r²SCAN missed 19 measured shifts of the substrate's own top atoms by 0.07 eV on average, or 20% of their mean size (RPBE by 0.06 eV and PBEsol by 0.06 eV), and by 0.1 at most, and had the right sign in 15 of the 15 of 0.2 eV or more. It missed 34 binding energies by 0.20 eV on average, or 0.05% (RPBE by 0.26 eV and PBEsol by 0.27 eV), and by 0.7 at most. In a change of those from one species or surface to another it missed by 0.29 eV, or 23% of the changes' mean size. That met our own marks. It had no case like this one, with such a species on this sort of substrate, so these values' errors may be larger. The scale of Ru and Al is set in a metallic crystal, and carries over to other materials less well. On such scales r²SCAN's binding energies of gases were off from measurements by -0.1 to +0.1 eV for Sn, -1.2 to -0.3 eV for Ti, -1.1 to -0.3 eV for Cr, +0.3 to +0.4 eV for Fe and +0.2 to +0.9 eV for Co (at most 0.3%), and no other element was tested. A distance between such a line and another element's has that error too, and shifts between like compounds should be surer. On the molecules by which we chose the PAW files, r²SCAN's shifts differed on average from those of all-electron PySCF, whose whole core relaxes, by 0.04 eV for N (1%; 8 molecules; 0.02 eV in the final-state part alone), 0.03 eV for O (2%; 8 molecules; 0.05 eV in the final-state part alone), 0.34 eV for Ru (5%; 3 molecules; 0.07 eV in the final-state part alone) and 0.15 eV for Al (6%; 6 molecules; 0.09 eV in the final-state part alone). In tests on Al, Cu or Ru, a line moved by 0.02 eV on average and 0.07 at most with the holes twice as far apart, at the same coverage (6 holes, in PBEsol); by 0.01 eV on average and 0.02 at most with a finer k-mesh (6 holes, in PBEsol); by 0.04 eV on average and 0.14 at most with a cutoff of 600 eV and exact projectors (6 holes, in r²SCAN). At the top of a tall species the holes' distance moved one by 0.11 eV. No thicker slab of a metal was tested. No shift of a surface species from a free molecule was checked against measurements, and such a one also has the error of the face's vacuum level. The lines are for this coverage, and include the field of the species in the other cells. In three PBEsol tests outside metals, a quarter of the coverage moved a line by 0.14 to 0.37 eV, or 14 to 27% of the species' change to the vacuum level. A line also depends on its structure: bonds 0.02 Å shorter moved one molecule's Hf 4f by 0.22 eV.", "substrate": {"about": "Its own lines are of a hole in a supercell of 128 atoms of the bulk crystal, at the slab's calculated lattice. The scales' crystals have lattices of their own, so even a pure metal's line can differ a little from the one that sets its scale.", "binding_energy_eV": {"Ru 3d5/2": {"r²SCAN": 278.67, "RPBE": 278.71, "PBEsol": 278.68}, "Al 2p3/2": {"r²SCAN": 71.62, "RPBE": 71.71, "PBEsol": 71.67}}, "clean_face's_work_function_eV": {"r²SCAN": 4.75, "RPBE": 4.58, "PBEsol": 4.8}, "work_function_with_the_species_in_r²SCAN_eV": 4.84}, "lines": [{"line": "N 1s", "atom": "N1", "which_is": "N in NO, bonded to O, and to Ru of the surface", "atoms_like_it_with_itself": 1, "bond_lengths_ang": {"O": [1.16], "surface Ru": [1.76]}, "height_over_the_clean_face's_outermost_heavy_atom_ang": 2.1, "binding_energy_eV": {"r²SCAN": 400.37, "RPBE": 400.24, "PBEsol": 400.44}, "shifts": [{"from": "free NH3's N bonded to 3 H", "eV": {"r²SCAN": -0.41, "RPBE": -0.7, "PBEsol": -0.28}, "initial-state_part_in_r²SCAN_eV": 5.33, "final-state_part_in_r²SCAN_eV": -5.74}], "in_r²SCAN": {"bader_charge_without_and_with_the_hole_e": [0.15, -0.35], "species'_gain_of_bader_electrons_with_the_hole": 1.09, "correction_for_the_hole's_images_already_included_eV": 0.0}}, {"line": "O 1s", "atom": "O2", "which_is": "O in NO, bonded to N", "atoms_like_it_with_itself": 1, "bond_lengths_ang": {"N": [1.16]}, "height_over_the_clean_face's_outermost_heavy_atom_ang": 3.2, "binding_energy_eV": {"r²SCAN": 532.21, "RPBE": 532.24, "PBEsol": 532.35}, "shifts": [{"from": "free H2O's O bonded to 2 H", "eV": {"r²SCAN": -2.94, "RPBE": -3.08, "PBEsol": -2.75}, "initial-state_part_in_r²SCAN_eV": 2.9, "final-state_part_in_r²SCAN_eV": -5.84}], "in_r²SCAN": {"bader_charge_without_and_with_the_hole_e": [-0.48, -0.43], "species'_gain_of_bader_electrons_with_the_hole": 1.02, "correction_for_the_hole's_images_already_included_eV": -0.01}}, {"line": "Ru 3d5/2", "atom": "Ru3", "which_is": "surface Ru bonded to 6 Al and 4 Ru, and to N of the species", "atoms_like_it_with_itself": 1, "bond_lengths_ang": {"Al": [2.61, 2.61, 2.61, 2.61, 2.81, 2.81], "Ru": [3.01, 3.01, 3.17, 3.17], "species N": [1.76]}, "height_over_the_clean_face's_outermost_heavy_atom_ang": 0.3, "binding_energy_eV": {"r²SCAN": 279.93, "RPBE": 279.88, "PBEsol": 279.83}, "shifts": [{"from": "the substrate's own line", "eV": {"r²SCAN": 1.27, "RPBE": 1.17, "PBEsol": 1.15}, "initial-state_part_in_r²SCAN_eV": 1.11, "final-state_part_in_r²SCAN_eV": 0.16}], "in_r²SCAN": {"bader_charge_without_and_with_the_hole_e": [-1.12, -1.1], "correction_for_the_hole's_images_already_included_eV": 0.0}}], "agreement_of_the_functionals": {"shifts_whose_sign_they_agree_on": 3, "shifts_whose_sign_they_disagree_on": 0, "their_mean_span": "0.29 eV, or 19% of the shifts' mean size"}, "clean_face's_top_atoms'_binding_energies_in_r²SCAN_eV": ["Ru bonded to 6 Al and 4 Ru, 0.0 Å deep: 278.53", "Ru bonded to 8 Al and 6 Ru, 2.1 Å deep: 278.81"], "structure": {"about": "In Å, with z along the outward normal. The atoms with lines are numbered, and the rest of the species and the slab's nearest atoms follow.", "cell_ang": [[11.907, 0.0, 0.0], [-5.954, 8.42, 0.0], [0.0, 0.0, 20.0]], "atoms": ["N1 0.00 0.00 0.00", "O2 0.00 0.00 1.16", "Ru3 0.00 0.00 -1.76", "Al 1.50 2.11 -2.08", "Al -1.50 -2.11 -2.08", "Al 1.50 -2.11 -2.08", "Al -1.50 2.11 -2.08", "Al 1.48 0.00 -4.14", "Al -1.48 0.00 -4.14", "Ru 2.99 0.00 -2.07", "Ru -2.99 0.00 -2.07", "Ru 0.00 -2.10 -4.13", "Ru 0.00 2.10 -4.13"]}, "run_times": ["the ground state of a slab in VASP, in PBEsol and then RPBE and then r²SCAN (66 atoms): 1,013 s on 16 vCPUs (AMD EPYC).", "a core hole of a slab in VASP, in PBEsol and then RPBE and then r²SCAN, 3 runs (66 atoms): 991 to 1,231 s each on 16 vCPUs (AMD EPYC)."]}